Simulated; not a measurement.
{"formula": "LaTa2O5N", "space_group": "Pc", "property": "relaxed structure and formation energy", "method": {"name": "r²SCAN", "program": "dft", "known_error": "On oxides and halides in our tests, it missed measured formation enthalpies by 0.07 eV per atom and volumes by 1% on average. Its competing phases and elements may have used any of our builds. Put on one zero, their energies agreed within 0.13 meV per atom in nine of ten, but about one magnetic run in fifty ended in another state."}, "notes": ["A learned potential took the relaxation's first steps, and DFT finished it. No distortion of lower symmetry was looked for, except any that an order of spins or orbitals brings, so the crystal may be unstable against one.", "The values with spin–orbit coupling rest on a further run, with no atom moved. All the others leave it out.", "The hull is built from a list of measured and predicted phases of these elements, in the same method. Most of those were relaxed by a learned potential and then loosely by DFT, which in a few left the potential's cell as it was.", "In our tests the cohesive energies of 22 transition metals missed by 0.4 eV per atom on average, and a compound carries its elements' errors in proportion.", "A label such as La1 counts that element's sites, in the structure's order.", "The formation energy is relative to double hcp La, bcc Ta, O₂ molecules and N₂ molecules.", "The relaxed crystal is itself among the listed phases, one from the Materials Project.", "The gap in r²SCAN is typically 20 to 30% too narrow, by our tests."], "structure": {"cell": {"a": 7.67, "b": 5.508, "c": 11.176, "beta": 90.03}, "sites": [["La", "2a", 0, 0.2054, 0], ["La", "2a", 0.488, 0.2918, 0.9261], ["Ta", "2a", 0.2442, 0.2084, 0.3212], ["Ta", "2a", 0.252, 0.2873, 0.6177], ["Ta", "2a", 0.7391, 0.2202, 0.3231], ["Ta", "2a", 0.7424, 0.2888, 0.6105], ["O", "2a", 0.1852, 0.3794, 0.1754], ["O", "2a", 0.2077, 0.4802, 0.4428], ["O", "2a", 0.2784, 0.0275, 0.4957], ["O", "2a", 0.4975, 0.3989, 0.5911], ["O", "2a", 0.6954, 0.1201, 0.7557], ["O", "2a", 0.71, 0.0271, 0.4926], ["O", "2a", 0.781, 0.4801, 0.4435], ["O", "2a", 0.8031, 0.3833, 0.176], ["O", "2a", 0.9926, 0.1049, 0.3475], ["O", "2a", 0.9917, 0.2085, 0.6102], ["N", "2a", 0.2946, 0.1234, 0.7608], ["N", "2a", 0.4962, 0.2974, 0.3213]], "relaxed_in": "r²SCAN", "before_relaxation": {"source": "a calculated one from the Alexandria database", "space_group": "Pc", "cell": {"a": 7.718, "b": 5.526, "c": 11.305, "beta": 90.08}, "sites": [["La", "2a", 0, 0.2041, 0], ["La", "2a", 0.4871, 0.2934, 0.9233], ["Ta", "2a", 0.2439, 0.2082, 0.3202], ["Ta", "2a", 0.2521, 0.2874, 0.6159], ["Ta", "2a", 0.7394, 0.2206, 0.3226], ["Ta", "2a", 0.7417, 0.2884, 0.6089], ["O", "2a", 0.1838, 0.3795, 0.1749], ["O", "2a", 0.2068, 0.4833, 0.4415], ["O", "2a", 0.2788, 0.0258, 0.4941], ["O", "2a", 0.4971, 0.4019, 0.5891], ["O", "2a", 0.6933, 0.1187, 0.7532], ["O", "2a", 0.709, 0.0253, 0.4912], ["O", "2a", 0.7814, 0.4823, 0.4426], ["O", "2a", 0.8033, 0.3841, 0.176], ["O", "2a", 0.9923, 0.1008, 0.3475], ["O", "2a", 0.9917, 0.2064, 0.6089], ["N", "2a", 0.2964, 0.1225, 0.7585], ["N", "2a", 0.4956, 0.2984, 0.3213]]}}, "values": {"formation_energy_eV_per_atom": -3.043, "energy_above_hull_meV_per_atom": 31, "cohesive_energy_eV_per_atom": 7.36, "band_gap_eV": 2.73, "gap_is_direct": false, "least_direct_gap_eV": 2.93, "density_g_per_cm3": 8.37, "volume_Å3_per_atom": 13.12, "magnetic_order": "none", "formation_energy_with_spin_orbit_eV_per_atom": -3.039, "band_gap_with_spin_orbit_eV": 2.71, "least_direct_gap_with_spin_orbit_eV": 2.88, "dimensions_of_bonding": 3, "is_polar": true, "nearest_neighbours_Å": {"Ta–N": 1.87, "Ta–O": 1.9, "La–O": 2.41}, "neighbours": {"La1": "8 O at 2.41 to 2.67 Å [1 more O at 3.46 Å]", "La2": "6 O at 2.50 to 2.66 Å and 2 N at 2.54 and 2.55 Å", "Ta1": "4 O at 1.94 to 2.21 Å and 2 N at 1.99 Å [TaO₄N₂ octahedron, uneven bonds, angles 76 to 102°]", "Ta2 and Ta3": "1 N at 1.87 to 1.91 Å and 5 O at 1.94 to 2.25 Å [TaNO₅ octahedron, uneven bonds, angles 76 to 103°]", "Ta4": "6 O at 1.90 to 2.16 Å [TaO₆ octahedron, uneven bonds, angles 78 to 101°]", "O1, O4, O5, O8, O9 and O10": "2 Ta at 1.90 to 2.06 Å (131 to 155° apart) and 1 La at 2.41 to 2.67 Å", "O2, O3, O6 and O7": "2 Ta at 1.97 to 2.25 Å and 2 La at 2.44 to 2.58 Å", "N1 and N2": "2 Ta at 1.87 to 1.99 Å (135 to 153° apart) and 1 La at 2.54 to 2.55 Å"}, "shortest_distances_of_other_pairs_Å": {"Ta–Ta": 3.24, "La–Ta": 3.5, "La–La": 3.86}, "lowest_mixture_of_other_formulas": [{"formula": "LaTaO4", "space_group": "P2_1/c", "share_of_atoms": 0.667, "formation_energy_eV_per_atom": -3.521, "structure_is_from": "the Materials Project"}, {"formula": "TaON", "space_group": "P2_1/c", "share_of_atoms": 0.333, "formation_energy_eV_per_atom": -2.179, "structure_is_from": "the Materials Project"}], "energy_above_that_mixture_meV_per_atom": 31}, "notes_on_the_results": {"notes": ["Through its 8 O, La1 shares edges with 2 La and 6 Ta, and corners with 4 Ta. Through its 6 O and 2 N, La2 shares edges with 2 La and 6 Ta, and corners with 4 Ta. Through its 4 O and 2 N, Ta1 shares edges with 3 La and 1 Ta, and corners with 2 La and 4 Ta (Ta–N/O–Ta 131 to 153°). Through their 5 O and 1 N, Ta2 and Ta3 each share edges with 3 La and 1 Ta, and corners with 2 La and 4 Ta (Ta–N/O–Ta 131 to 155°). Through its 6 O, Ta4 shares edges with 3 La and 1 Ta, and corners with 2 La and 4 Ta (Ta–O–Ta 132 to 155°).", "Another structure of this formula, one from the Materials Project in space group P2_1, lies 5 meV per atom below the crystal. That structure has a formation energy of −3.048 eV per atom and 13.1 Å³ per atom, and is listed with 36 atoms in its primitive cell. On its own mesh of k-points, that structure's gap is 2.9 eV in r²SCAN.", "No moments survive from a start with parallel spins.", "The band gap is indirect, from the zone-boundary point k = (0.5, 0, 0) to Γ. The least direct gap lies at a point near k = (0, 0.11, 0). Here k is in the reciprocal axes of the conventional cell."]}, "run_times": {"relaxation_and_ground_state": ["The learned potential PET-MAD, first guess at the structure, which DFT may not use (36 atoms): 16 s on 4 vCPUs (Intel Xeon).", "r²SCAN single point, 2 runs (36 atoms): 15 s (24 k-points, spin-polarised) and 24 s (105 k-points) on 16 vCPUs (AMD EPYC).", "r²SCAN single point (36 atoms, 18 k-points): 22 s on 4 vCPUs (AMD EPYC).", "r²SCAN relaxation (36 atoms, 24 k-points, 6 steps): 22 s on 16 vCPUs (AMD EPYC).", "r²SCAN single point with band energies, 3 runs (36 atoms, 24 k-points): from 19 s (bands at 17 k-points) to 25 s (bands at 72 k-points) on 16 vCPUs (AMD EPYC), summing to 66 s.", "r²SCAN+SOC single point with band energies (36 atoms, 18 k-points, bands at 15 k-points): 36 s on 16 vCPUs (AMD EPYC).", "Together these used 46 vCPU-minutes."]}}